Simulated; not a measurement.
{"formula": "Ti2SbSe2", "space_group": "R-3m", "property": "band gap", "method": {"name": "HSE06, without phonons or spin–orbit coupling", "program": "dft", "known_error": "In our tests HSE06 left no gap in two magnets that are measured to have one of about 1 eV or more."}, "notes": ["The calculation keeps the crystal's symmetry, so it could miss a gap that needs orbitals or charges to order, or atoms to pair.", "The remaining notes are on the crystal's structure and ground state.", "r²SCAN+rVV10 can give a metal moments that are too large, or that the real one lacks, and can choose the wrong order."], "caution": "Some of these results are doubtful; see the notes after them.", "structure": {"cell": {"a": 3.658, "c": 28.868}, "sites": [["Ti", "6c", 0, 0, 0.3996], ["Sb", "3a", 0, 0, 0], ["Se", "6c", 0, 0, 0.2195]], "relaxed_in": "r²SCAN+rVV10", "starting_structure": "a guess, made by putting other elements into a structure that a learned potential had relaxed, and scaling its cell"}, "values": {"band_gap_eV": 0.0, "sizes_of_the_largest_moments_within_atomic_spheres_μB": {"Ti": 0.56}}, "ground_state": {"method": "r²SCAN+rVV10", "program": "dft", "energy_above_hull_meV_per_atom": 153, "band_gap_eV": 0.0, "band_gap_with_spin_orbit_eV": 0.0, "magnetic_order": "antiferromagnetic", "kind_of_order_is_decided_in_this_method": false}, "notes_on_the_results": {"notes": ["HSE06's state is the lower of two that were found with the d or f orbitals filled differently, by 22 meV per atom.", "The remaining notes are on the crystal's structure and ground state.", "The crystal's relaxation moved far from the starting structure.", "The magnetic order is undecided, since the lowest states are too close to rank with confidence."]}, "run_times": {"this_property": ["HSE06 single point with band energies (10 atoms, 100 k-points, bands at 6 k-points, spin-polarised): 2.0 min on 16 vCPUs (AMD EPYC).", "HSE06 single point with band energies (10 atoms, 100 k-points, bands at 6 k-points, spin-polarised): 2.2 min on 32 vCPUs (AMD EPYC).", "PBEsol+U single point (10 atoms, 16 k-points, spin-polarised): 11 s on 4 vCPUs (AMD EPYC).", "PBEsol+U search for the lowest filling of the orbitals (10 atoms, 16 k-points, spin-polarised, light settings): 91 s on 4 vCPUs (AMD EPYC).", "PBEsol+U single point, 5 runs (10 atoms, 16 k-points, spin-polarised): 8 to 12 s each on 4 vCPUs (AMD EPYC), summing to 53 s.", "Together these used 1.9 vCPU-hours."]}}